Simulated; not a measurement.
{"formula": "Zr4NiIr", "space_group": "I422", "property": "Mössbauer parameters", "of": {"nucleus": "193Ir"}, "method": {"name": "r²SCAN", "program": "dft", "known_error": "These runs use's own PAW data, which differ from the ground state's."}, "notes": ["Spin–orbit coupling is left out, which can move the gradients at and beside Ir. In our tests it moved some heavy elements' by next to nothing, and Bi's in Bi₂Se₃ by over half."], "values": {"sites": {"Ir": {"isomer_shift_mm_per_s": 2.66, "quadrupole_splitting_mm_per_s": -2.65, "Vzz_1e21_V_per_m2": -17.2, "asymmetry": 0, "Vzz_axis": "along c (towards a neighbouring Ni)"}}}, "structure": {"cell": {"a": 6.506, "c": 5.45}, "sites": [["Zr", "8j", 0.3342, 0.8342, 0.25], ["Ni", "2a", 0, 0, 0], ["Ir", "2b", 0, 0, 0.5]], "relaxed_in": "r²SCAN", "starting_structure": "a calculated one, made by putting other elements into a structure from the Materials Project or the Crystallography Open Database and relaxing it with the learned potential PET-OMat"}, "ground_state": {"method": "r²SCAN", "program": "dft", "energy_above_hull_meV_per_atom": 18, "magnetic_order": "none"}, "notes_on_the_results": {"notes": ["The parameters are for atoms at rest. Velocities are for the γ ray of 73 keV. The splitting has the sign of eQVzz, for the ground level's tabulated quadrupole moment Q of +751 mb (Stone, IAEA, INDC(NDS)-0833, 2021).", "By Löwdin's projections in the DFT code, Ir's d orbitals hold 8.03 electrons, and dxy + dx²−y² − (dxz + dyz)/2 − dz² is +0.04, with z along the axis of Vzz. These counts move charge from anions to cations, so they compare only between sites with like neighbours, and to about 0.03 electron. A positive imbalance makes Vzz more positive, but uneven p orbitals, which aren't counted, often outweigh it.", "The isomer shift is against Ir metal, from the density at the nucleus by a straight line that is fitted to the measured shifts of 7 sites. So few sites make the known error itself unsure, and five of them are complex ions, which we calculated in salts of our own choice."]}, "run_times": {"this_property": ["r²SCAN single point with electric field gradients (6 atoms, 15×15×15 k-mesh): 59 s on 4 vCPUs (Intel Xeon).", "r²SCAN single point with electric field gradients on a coarser k-mesh as a check (6 atoms, 12×12×12 k-mesh): 41 s on 4 vCPUs (Intel Xeon).", "r²SCAN single point (6 atoms, 9×9×9 k-mesh): 23 s on 4 vCPUs (AMD EPYC).", "Together these used 8.2 vCPU-minutes."]}}